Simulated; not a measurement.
{"formula": "Ir", "space_group": "Fm-3m", "property": "sound speeds, the Debye temperature, and rough estimates of the thermal conductivity", "method": {"name": "Christoffel's equation for sound, starting from the crystal as relaxed in SCAN", "program": "VASP 6.6.1", "run_in": "SCAN", "by_quantity": ["Debye temperature, longitudinal speed of sound, transverse speed of sound: SCAN, from the elastic constants"], "in_general": "The elastic constants, from strained cells in the ground state's own method, give the speeds and the Debye temperature. Cahill's model gives the conductivity of a glass, and Slack's formula a rough one for the crystal, with no scattering calculated and the anharmonicity guessed from Poisson's ratio. In our test on 51 measured crystals, with r²SCAN's elastic constants, Slack's was typically off by a factor of 2.6, either way. The ground state's own program gives the stresses. Our own scripts fit the elastic constants to them, and apply the published formulas."}, "structure": {"cell": {"a": 3.813}, "sites": [["Ir", "4a", 0, 0, 0]], "relaxed_in": "SCAN", "starting_structure": "a measured one from the Crystallography Open Database"}, "values": {"longitudinal_sound_speed_of_a_polycrystal_in_km/s": 5.75, "shear_sound_speed_of_a_polycrystal_in_km/s": 3.37, "Debye_mean_of_the_sound_speeds_in_km/s": 3.73, "highest_sound_speed_in_any_direction_in_km/s": 5.93, "lowest_sound_speed_in_any_direction_in_km/s": 3.07, "acoustic_impedance_of_a_polycrystal_in_MRayl": 132.5, "Debye_temperature_from_the_elastic_constants_in_K": 463, "least_lattice_thermal_conductivity_at_300_K_by_Cahill's_model_in_W/(m_K)": 1.05, "lattice_thermal_conductivity_at_300_K_by_Slack's_formula_in_W/(m_K)": null}, "notes_on_the_results": {"notes": ["Sound, from the elastic constants by VASP's SCAN: in a polycrystal 5.75 km/s lengthwise and 3.37 in shear, from a bulk modulus of 413 GPa, a shear modulus of 262 GPa and a density of 23.03 g/cm³. Its acoustic impedance is 132.5 MRayl.", "The three waves' speeds in km/s are 5.52, 3.60 and 3.60 along a. Over all directions they range from 3.07 to 5.93.", "Debye temperature: 463 K, from a mean speed of 3.73 km/s, which is over the single crystal's directions and weights the slowest waves most.", "Cahill's model gives 1.05 W/(m K) at 300 K for the conductivity that its lattice would have as a glass, which is roughly the least that it could have.", "In SCAN it is a metal, whose electrons carry and scatter heat, so Slack's estimate is left out."]}, "run_times": {"this_calculation": ["The learned potential PET-OMat, finite-difference Hessian to precondition DFT's relaxation, 2 runs (1 atom): 1 s each on 4 vCPUs (AMD EPYC).", "VASP, SCAN relaxation in a fixed cell for the elastic constants, 2 runs (1 atom, 30×30×30 k-mesh, 1 step): 2.8 to 3.0 min each on 16 vCPUs (AMD EPYC).", "Together these used 94 vCPU-minutes."]}}